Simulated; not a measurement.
{"formula": "InZr5S8", "space_group": "Cm", "property": "electric field gradients and quadrupole couplings", "method": {"name": "r²SCAN", "program": "dft", "known_error": "In our tests on 74 crystals, 83 quadrupole couplings of various elements lay typically 10% from the measured ones, and within 25% four times in five, though small ones can be far off."}, "notes": ["The gradients are for atoms at rest. Vzz is the tensor's principal value of largest size. A coupling is the size of eQVzz/h, for the isotope's tabulated quadrupole moment Q (Stone, IAEA, INDC(NDS)-0833, 2021). A site's number counts its element's sites in the structure's order.", "Spin–orbit coupling is left out, which can move the gradients at and beside In. In our tests it moved some heavy elements' by next to nothing, and Bi's in Bi₂Se₃ by over half."], "caution": "Some of these results are doubtful; see the notes after them.", "values": {"sites": {"In": {"Vzz_1e21_V_per_m2": -2.24, "asymmetry": 0.98, "isotope": "115In", "quadrupole_coupling_size_MHz": 41.8, "highest_NQR_line_MHz": 6.39}, "Zr1": {"Vzz_1e21_V_per_m2": -5.14, "asymmetry": 0.12, "isotope": "91Zr", "quadrupole_coupling_size_MHz": 21.9, "highest_NQR_line_MHz": 6.54}, "Zr2": {"Vzz_1e21_V_per_m2": -3.7, "asymmetry": 0.63, "isotope": "91Zr", "quadrupole_coupling_size_MHz": 15.8, "highest_NQR_line_MHz": 4.43}, "Zr3": {"Vzz_1e21_V_per_m2": -3.13, "asymmetry": 0.73, "isotope": "91Zr", "quadrupole_coupling_size_MHz": 13.3, "highest_NQR_line_MHz": 3.68}, "Zr4": {"Vzz_1e21_V_per_m2": -4.09, "asymmetry": 0.29, "isotope": "91Zr", "quadrupole_coupling_size_MHz": 17.4, "highest_NQR_line_MHz": 5.13}, "Zr5": {"Vzz_1e21_V_per_m2": -4.66, "asymmetry": 0.17, "isotope": "91Zr", "quadrupole_coupling_size_MHz": 19.8, "highest_NQR_line_MHz": 5.91}, "S1": {"Vzz_1e21_V_per_m2": -1.79, "asymmetry": 0.19, "isotope": "33S", "quadrupole_coupling_size_MHz": 3.01, "highest_NQR_line_MHz": 1.51}, "S2": {"Vzz_1e21_V_per_m2": -2.51, "asymmetry": 0.13, "isotope": "33S", "quadrupole_coupling_size_MHz": 4.21, "highest_NQR_line_MHz": 2.11}, "S3": {"Vzz_1e21_V_per_m2": 1.48, "asymmetry": 0.26, "isotope": "33S", "quadrupole_coupling_size_MHz": 2.48, "highest_NQR_line_MHz": 1.26}, "S4": {"Vzz_1e21_V_per_m2": null}, "S5": {"Vzz_1e21_V_per_m2": -1.67, "asymmetry": 0.89, "isotope": "33S", "quadrupole_coupling_size_MHz": 2.8, "highest_NQR_line_MHz": 1.57}, "S6": {"Vzz_1e21_V_per_m2": 1.92, "asymmetry": 1.0, "isotope": "33S", "quadrupole_coupling_size_MHz": 3.22, "highest_NQR_line_MHz": 1.86}, "S7": {"Vzz_1e21_V_per_m2": -2.65, "asymmetry": 0.24, "isotope": "33S", "quadrupole_coupling_size_MHz": 4.44, "highest_NQR_line_MHz": 2.24}, "S8": {"Vzz_1e21_V_per_m2": -1.66, "asymmetry": 0.47, "isotope": "33S", "quadrupole_coupling_size_MHz": 2.78, "highest_NQR_line_MHz": 1.44}}}, "structure": {"cell": {"a": 18.735, "b": 3.614, "c": 9.507, "beta": 103.9}, "sites": [["In", "2a", 0, 0, 0], ["Zr", "2a", 0.1343, 0, 0.434], ["Zr", "2a", 0.173, 0, 0.7881], ["Zr", "2a", 0.4666, 0, 0.4432], ["Zr", "2a", 0.7622, 0, 0.0915], ["Zr", "2a", 0.7996, 0, 0.4471], ["S", "2a", 0.0434, 0, 0.6054], ["S", "2a", 0.2253, 0, 0.2669], ["S", "2a", 0.3039, 0, 0.9414], ["S", "2a", 0.3757, 0, 0.6062], ["S", "2a", 0.5553, 0, 0.2698], ["S", "2a", 0.6285, 0, 0.9419], ["S", "2a", 0.7069, 0, 0.612], ["S", "2a", 0.8911, 0, 0.2773]], "relaxed_in": "r²SCAN", "starting_structure": "a guess, made by putting other elements into another crystal's structure, and relaxing or resizing it with learned potentials"}, "ground_state": {"method": "r²SCAN", "program": "dft", "energy_above_hull_meV_per_atom": 55, "magnetic_order": "none"}, "notes_on_the_results": {"notes": ["In 10²¹ V/m², Vzz comes out as +0.19 (asymmetry 0.41) at S4. That isn't given as a value, since it changes much with the k-points.", "By Löwdin's projections, In's p orbital along the axis of Vzz holds 0.34 electrons, and the two across it 0.28 each on average. These counts move charge from anions to cations, so they compare only between sites with like neighbours, and to about 0.03 electron. In our tests an imbalance of under 0.2 electron followed the gradient poorly.", "At Zr1, Zr2, Zr3, Zr4, Zr5, S1, S2, S3, S5, S6, S7 and S8, a coarser mesh of k-points may change the gradient by up to a quarter, or by 0.04 × 10²¹ V/m² where it is small.", "Where the asymmetry is near 1, Vzz's sign and axis say little."]}, "run_times": {"this_property": ["r²SCAN single point with electric field gradients, 2 runs (14 atoms): 25 s (360 k-points) and 35 s (648 k-points) on 16 vCPUs (AMD EPYC).", "r²SCAN single point (14 atoms, 360 k-points): 31 s on 16 vCPUs (AMD EPYC).", "Together these used 24 vCPU-minutes."]}}